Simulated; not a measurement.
{"formula": "HfCrCo", "space_group": "Imma", "property": "altermagnetism and spin splitting", "method": {"name": "r²SCAN", "program": "The DFT code and BoltzTraP2 26.3.1", "known_error": "Its classing of a given order agreed with a second analysis for all 137 antiferromagnets in our tests, and r²SCAN overstated the largest splitting by 40% in the one metal that we set against photoemission (Yang et al., arXiv:2405.12575)."}, "notes": ["The remaining notes are on the crystal's structure and ground state.", "r²SCAN puts the magnetic metals Cr, Fe and Co too low in energy beside many of their compounds, so one that has been made can seem unstable, most of all where that element is among its competing phases.", "r²SCAN can give a metal moments that are too large, or that the real one lacks, and can choose the wrong order."], "values": {"is_altermagnet": true, "largest_spin_moment_within_a_sphere_μB": 2.24, "wave_type": "d", "mean_splitting_in_the_top_1_eV_of_filled_states_eV": 0.15, "mean_splitting_in_the_bottom_1_eV_of_empty_states_eV": 0.17, "largest_splitting_in_those_filled_states_eV": 1.312, "largest_spin_polarisation_of_a_current_percent": 15, "is_clearly_below_other_sorts_of_order": null, "best_other_order_less_best_altermagnet_meV_per_magnetic_atom": 52}, "structure": {"cell": {"a": 4.747, "b": 5.088, "c": 7.168}, "sites": [["Hf", "4e", 0, 0.25, 0.6226], ["Cr", "4c", 0.25, 0.25, 0.25], ["Co", "4a", 0, 0, 0]], "relaxed_in": "r²SCAN", "starting_structure": "a calculated one from the Alexandria database"}, "ground_state": {"method": "r²SCAN", "program": "dft", "energy_above_hull_meV_per_atom": 169, "magnetic_order": "antiferromagnetic"}, "notes_on_the_results": {"notes": ["In the calculated order, spins are opposed in all of the Cr–Cr pairs at 2.37 Å. The real crystal's pattern can be another.", "It is an altermagnet, of d-wave type. No translation or inversion takes one spin's atoms to the other's, but a twofold rotation does. So the two spins' bands are split, with a sign that changes across two surfaces through Γ. Of the orders that were searched, the best that isn't an altermagnet lies 86 meV per Cr higher. That compares the best order of each sort on the structure and k-points of the search's rougher runs, and so leaves out what each gains by relaxing. An order that alternates from cell to cell is no altermagnet. For each of the 4 distinct ways to double the cell, the one that is most like this order was also run, with no atom moved from this order's own relaxed structure. The lowest of those, which alternates across the (011) planes, lies 52 meV per Cr higher. The energy that is given for the best other order counts the lowest of the doubled cells too.", "The splittings leave out spin–orbit coupling, and are between each band and the same band of the other spin at its k-point. A mean splitting is over a mesh of 1,009 k-points that is skewed to keep off the planes where symmetry allows no splitting. The largest splitting found in the top 1 eV of the filled states is 1.31 eV, between −0.38 and +0.94 eV from the Fermi level, at a point near k = (0.5, 0, 0.42). Bands are paired in order of energy, which understates a splitting where they cross. By BoltzTraP2, at 300 K and with one relaxation time for both spins, a current is polarised by up to 15%, one way along [3 0 2] and the other way along [3 0 −2]. Here k is in the reciprocal axes of the conventional cell."]}, "run_times": {"this_property": ["r²SCAN single point with band energies (6 atoms, 1,056 k-points, bands at 504 k-points, spin-polarised): 28 s on 16 vCPUs (Intel Xeon).", "BoltzTraP2, band interpolation and Boltzmann transport for one spin (6 atoms, 6 bands, 644 irreducible k-points): 4 s on 16 vCPUs (AMD EPYC).", "r²SCAN single point, 2 runs (spin-polarised): 28 s (6 atoms, 480 k-points) and 3.6 min (12 atoms, 240 k-points) on 4 vCPUs (Intel Xeon).", "r²SCAN single point, 3 runs (12 atoms, 240 k-points, spin-polarised): 68 s to 2.1 min each on 16 vCPUs (Intel Xeon), summing to 4.7 min.", "Together these used 1.7 vCPU-hours."]}}